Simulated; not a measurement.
{"formula": "CsRhTeO6", "space_group": "P312", "property": "altermagnetism and spin splitting", "method": {"name": "r²SCAN", "program": "dft", "known_error": "Its classing of a given order agreed with a second analysis for all 137 antiferromagnets in our tests, so it is as sure as the calculated order and structure."}, "notes": ["These values belong to the calculated collinear order, which may well not be the real one, and another order would have others.", "The values leave out spin–orbit coupling.", "The remaining notes are on the crystal's structure and ground state.", "The magnetic orders were compared without spin–orbit coupling, which is strong on Rh, and can change which is lowest.", "r²SCAN can choose the wrong magnetic order, or give one to a crystal that really has none."], "caution": "The crystal's structure or ground state is in some doubt; see the notes after the results.", "values": {"is_altermagnet": false, "largest_spin_moment_within_a_sphere_μB": 0.87}, "structure": {"cell": {"a": 5.208, "c": 6.8}, "sites": [["Cs", "1a", 0, 0, 0], ["Rh", "1d", "1/3", "2/3", 0.5], ["Te", "1f", "2/3", "1/3", 0.5], ["O", "6l", 0.3912, 0.0018, 0.6626]], "relaxed_in": "r²SCAN", "starting_structure": "a calculated one from the Alexandria database"}, "ground_state": {"method": "r²SCAN", "program": "dft", "energy_above_hull_meV_per_atom": 28, "magnetic_order": "antiferromagnetic"}, "notes_on_the_results": {"notes": ["In the calculated order, spins are opposed in 2/3 of the Rh–Rh pairs at 5.21 Å and in none at 6.80 Å. The real crystal's pattern can be another.", "It isn't an altermagnet, since a translation takes one spin's atoms to the other's, which makes the two spins' bands the same at every k-point. None of the orders that were searched is one.", "The remaining notes are on the crystal's structure and ground state.", "Without a U, the gap in r²SCAN of a compound with moments on an open d shell can be several times too narrow."]}}